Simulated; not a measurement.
{"formula": "KNaPdF6", "space_group": "P312", "property": "electric field gradients and quadrupole couplings", "method": {"name": "r²SCAN", "program": "dft", "known_error": "In our tests on 74 crystals, 83 quadrupole couplings of various elements lay typically 10% from the measured ones, and within 25% four times in five, though small ones can be far off."}, "notes": ["The gradients are for atoms at rest. Vzz is the tensor's principal value of largest size. A coupling is the size of eQVzz/h, for the isotope's tabulated quadrupole moment Q (Stone, IAEA, INDC(NDS)-0833, 2021).", "The remaining notes are on the crystal's structure and ground state.", "In our tests on compounds of Rh, Ir, Pd, Pt or Au with oxygen or a halogen, the gap in r²SCAN was typically 30 to 50% narrower than HSE06's, which may itself be too wide."], "structure": {"cell": {"a": 5.629, "c": 5.488}, "sites": [["K", "1a", 0, 0, 0], ["Na", "1d", "1/3", "2/3", 0.5], ["Pd", "1f", "2/3", "1/3", 0.5], ["F", "6l", 0.3895, 0.0487, 0.6978]], "relaxed_in": "r²SCAN", "starting_structure": "a calculated one from the Alexandria database"}, "values": {"sites": {"K": {"Vzz_1e21_V_per_m2": -0.99, "asymmetry": 0.0, "isotope": "39K", "quadrupole_coupling_size_MHz": 1.45, "highest_NQR_line_MHz": 0.723}, "Na": {"Vzz_1e21_V_per_m2": 0.81, "asymmetry": 0.0, "Vzz_axis": "along c", "isotope": "23Na", "quadrupole_coupling_size_MHz": 2.04, "highest_NQR_line_MHz": 1.02}, "Pd": {"Vzz_1e21_V_per_m2": null}, "F": {"Vzz_1e21_V_per_m2": 21.5, "asymmetry": 0.07}}}, "ground_state": {"method": "r²SCAN", "program": "dft", "energy_above_hull_meV_per_atom": 20, "magnetic_order": "none"}, "notes_on_the_results": {"notes": ["In 10²¹ V/m², Vzz comes out as −0.63 (asymmetry 0.00) at Pd. That isn't given as a value, since it's what is left of large parts that cancel, on which our codes have disagreed."]}, "run_times": {"this_property": ["r²SCAN single point with electric field gradients (9 atoms, 7×7×7 k-mesh): 9 s on 4 vCPUs (Intel Xeon)."]}}